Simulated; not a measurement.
{"formula": "Ba5AuI5", "space_group": "C2/m", "property": "magnetic ground state among collinear orders", "method": {"name": "r²SCAN+rVV10", "program": "dft", "known_error": "On oxides and halides that come out as metals without a U in our tests, it told rightly whether a magnet has a net moment or is an antiferromagnet in 25 of 44, and gave moments to 32 of 38 that have no magnetic order. Its competing phases and elements may have used any of our builds. Put on one zero, their energies agreed within 0.13 meV per atom in nine of ten, but about one magnetic run in fifty ended in another state."}, "notes": ["The moments are spins alone, and a site's is that within a sphere whose radius is about 0.4 of its atom's shortest bond.", "A label such as Ba2 counts that element's sites, in the structure's order.", "The values leave out spin–orbit coupling.", "Without a U, r²SCAN+rVV10 can turn an insulating oxide or halide with moments into a metal.", "r²SCAN+rVV10 can give a metal moments that are too large, or that the real one lacks, and can choose the wrong order."], "caution": "Some of these results are doubtful; see the notes after them.", "structure": {"cell": {"a": 15.401, "b": 6.925, "c": 9.873, "beta": 109.48}, "sites": [["Ba", "2a", 0, 0, 0], ["Ba", "4i", 0.3478, 0, 0.6907], ["Ba", "4i", 0.3419, 0, 0.1489], ["Au", "2b", 0, 0.5, 0], ["I", "2d", 0, 0.5, 0.5], ["I", "4i", 0.1575, 0, 0.8093], ["I", "4i", 0.1787, 0, 0.3434]], "relaxed_in": "r²SCAN+rVV10", "starting_structure": "a calculated one from the Alexandria database"}, "values": {"magnetic_order": "antiferromagnetic", "kind_of_order_is_decided_in_this_method": true, "net_moment_μB_per_formula_unit": 0.0, "site_moments_μB": {"Ba2": [0.09, -0.09], "Ba3": [0.1, -0.1], "Au": [0.12, -0.12], "I2": [0.01, -0.01]}, "list_of_orders": [{"order": "the ground state's order (spins opposed in all of the Au–Au pairs at 6.95 Å, half at 8.48 Å and all at 9.88 Å)", "energy_meV_per_magnetic_atom": -27}, {"order": "spins opposed in none of the Au–Au pairs at 6.95 Å, none at 8.48 Å and all at 9.88 Å", "energy_meV_per_magnetic_atom": -23}, {"order": "spins opposed in all of the Au–Au pairs at 6.95 Å, half at 8.48 Å and none at 9.88 Å", "energy_meV_per_magnetic_atom": -22}, {"order": "spins opposed in none of the Au–Au pairs at 6.95 Å, all at 8.48 Å and all at 9.88 Å", "energy_meV_per_magnetic_atom": -19.5}, {"order": "parallel spins", "energy_meV_per_magnetic_atom": 0}]}, "ground_state": {"method": "r²SCAN+rVV10", "program": "dft", "energy_above_hull_meV_per_atom": 33}, "notes_on_the_results": {"notes": ["By their coarse meshes of k-points, the list's energies can be several meV off.", "Spins are opposed in all of the Au–Au pairs at 6.92 Å and in half at 8.44 Å. Each spin is spread over several atoms or lies between them. The spin density's absolute value adds up to 2.51 μB per formula unit, and the moments within atomic spheres, without their signs, to 0.51. The state that counts as parallel spins has a net moment of 2.60 μB per formula unit.", "This is the lowest state found from 20 collinear starts. The list's distances and energies, per Au, are from rougher runs with fewer k-points, on the structure relaxed from parallel spins. With the two compared states relaxed and with the full k-points, this state lies 39 meV per Au below parallel spins. Most of the moment lies outside the spheres of the atoms that count as magnetic, so these energies aren't couplings between those atoms' spins. The list leaves out the starts that lost their opposed spins, or that were compared only on other k-points, and some higher states."]}}